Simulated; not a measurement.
{"formula": "SnB4S7", "space_group": "Pmn2_1", "property": "refractive index and optical absorption", "method": {"name": "r²SCAN by independent particles, moved to HSE06's gap, without excitons, local fields, phonons or spin–orbit coupling", "program": "dft", "known_error": "In our tests on 54 crystals with direct gaps over 1.2 eV, it missed the refractive index measured below the gap by 3% on average, while Abbe numbers were about a quarter too high, and absorption near the edge was often only half the measured."}, "notes": ["The onsets share the error of HSE06's gap. In our tests on 150 semiconductors to which it gave 1 to 4 eV, HSE06 missed the measured gap by 0.3 eV on average, and was up to about 1 eV too narrow in ionic ones.", "Coordinates of k are in the reciprocal axes of the conventional cell.", "The remaining notes are on the crystal's structure and ground state.", "The gap in r²SCAN is typically 20 to 30% too narrow, by our tests."], "values": {"refractive_index_at_long_wavelengths": 2.65, "electronic_permittivity": 7.05, "refractive_index_at_589_nm": 2.81, "refractive_index_at_589_nm_by_polarisation": {"along a": 2.88, "along b": 2.81, "along c": 2.74}, "birefringence_at_long_wavelengths": 0.097, "birefringence_at_589_nm": 0.138, "abbe_number": 14, "onset_of_direct_absorption_at_1_per_μm_eV": 3.43, "onset_above_band_gap_eV": 0.41, "onset_of_direct_absorption_at_10_per_μm_eV": 3.62, "direct_absorption_at_589_nm_per_μm": 0, "efficiency_of_an_ideal_solar_cell_0.5_μm_thick_by_direct_absorption_percent": 1.6}, "structure": {"cell": {"a": 13.356, "b": 5.501, "c": 5.325}, "sites": [["Sn", "2a", 0, 0.1235, 0], ["B", "4b", 0.1255, 0.6625, 0.2737], ["B", "4b", 0.2485, 0.1706, 0.2945], ["S", "2a", 0, 0.811, 0.389], ["S", "4b", 0.1277, 0.3321, 0.3819], ["S", "4b", 0.1281, 0.7093, 0.9174], ["S", "4b", 0.2388, 0.8371, 0.4178]], "relaxed_in": "r²SCAN", "starting_structure": "a calculated one from the Alexandria database"}, "ground_state": {"method": "r²SCAN", "program": "dft", "energy_above_hull_meV_per_atom": 10, "magnetic_order": "none"}, "notes_on_the_results": {"notes": ["Every transition is moved up by 0.50 eV, which makes the least direct gap 3.16 eV, as in HSE06. The band gap in HSE06 is 3.02 eV, and without phonons nothing is absorbed between the two.", "The transition across r²SCAN's least direct gap, at the zone-boundary point k = (0, 0.5, 0), is weak: its Kane energy 2|p|²/m is 0.05 eV, as a mean over polarisations (0.00 along a, 0.00 along b and 0.15 along c). The first transition at that point whose mean Kane energy is 1 eV or more lies 0.73 eV higher.", "Some polarisation reaches 1 per μm at 3.40 eV, and at 3.55 eV all of them do, a spread of 0.15 eV. By axis, it is first reached at 3.40 eV along a, 3.52 eV along b and 3.55 eV along c.", "Up to 10 eV, the mean ε₂, smoothed, has a peak of 11 at 5.3 eV.", "Sunlight (AM1.5G) offers 1.8 mA/cm² above the band gap of 3.02 eV, of which a film 500 nm thick on a mirror, with no reflection at its front, absorbs 0.6. With only the radiative loss of a perfect absorber with that gap, a film's efficiency would be 1.6%.", "Spin–orbit coupling, which is left out, narrows the band gap by 0.06 eV, but hardly changes the least direct one."]}, "run_times": {"this_property": ["HSE06 single point with band energies (24 atoms, 24 k-points, bands at 1 k-point): 3.5 min on 16 vCPUs (Intel Xeon).", "r²SCAN single point with independent-particle optics, 2 runs (24 atoms, 48 k-points): 23 s (1 k-point for the optics, 40 empty bands) and 7.4 min (80 empty bands) on 4 vCPUs (AMD EPYC).", "Together these used 87 vCPU-minutes."]}}